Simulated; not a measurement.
{"formula": "Cu3Rh3S8", "space_group": "R-3m", "property": "plasma frequency and Fermi velocity", "method": {"name": "r²SCAN", "program": "The DFT code and BoltzTraP2 26.3.1", "known_error": "In our tests on 28 metals, its plasma frequencies missed the measured ones by 13% in the median and were mostly too high, most of all in the magnets Fe and FeSn, at 1.7 and 2.6 times the measured."}, "notes": ["BoltzTraP2 interpolated the bands from 111 irreducible k-points. The sums over the Fermi surface are at 300 K, without spin–orbit coupling. The plasma frequency is Drude's, unscreened. All electrons are taken to have one mean free path λ, which isn't calculated. Correlations that make electrons heavier are left out."], "values": {"plasma_frequency_eV": 1.61, "rms_fermi_velocity_1e5_m_per_s": 1.3, "resistivity_times_mean_free_path_1e-16_ohm_m2": 28.1, "lowest_plasma_frequency_eV": 1.21, "highest_plasma_frequency_eV": 1.78, "resistivity_times_mean_free_path_along_best_axis_1e-16_ohm_m2": 23.4, "resistivity_times_mean_free_path_along_worst_axis_1e-16_ohm_m2": 47.2}, "structure": {"cell": {"a": 6.942, "c": 16.889}, "sites": [["Cu", "3a", 0, 0, 0], ["Cu", "6c", 0, 0, 0.3764], ["Rh", "9d", 0.5, 0, 0.5], ["S", "6c", 0, 0, 0.2407], ["S", "18h", 0.1551, 0.8449, 0.0866]], "relaxed_in": "r²SCAN", "starting_structure": "a calculated one from the Alexandria database"}, "ground_state": {"method": "r²SCAN", "program": "dft", "energy_above_hull_meV_per_atom": 37, "magnetic_order": "none"}, "notes_on_the_results": {"notes": ["The plasma frequency is 1.78 eV in the ab plane and 1.21 along c, with a root mean square of 1.61. On their own k-mesh, these sums have 0.98 states per eV and atom at the Fermi level.", "The resistivity times λ is 23.4 × 10⁻¹⁶ Ω m² in the ab plane and 47.2 along c, with a harmonic mean of 28.1."]}, "run_times": {"this_property": ["r²SCAN single point with band energies, 3 runs (14 atoms, 6×6×6 k-mesh): from 15 s (bands at 111 k-points) to 27 s (bands at 320 k-points) on 16 vCPUs (Intel Xeon), summing to 66 s.", "BoltzTraP2, band interpolation and Boltzmann transport, 2 runs (14 atoms, 6 bands): 3 s (44 irreducible k-points) and 4 s (111 irreducible k-points) on 4 vCPUs (Intel Xeon).", "Together these used 18 vCPU-minutes."]}}